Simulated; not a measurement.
{"formula": "NaMgCuH4", "space_group": "P2_1/m", "property": "relaxed structure and formation energy", "method": {"name": "r²SCAN", "program": "dft", "known_error": "On compounds other than oxides and halides in our tests, it missed measured formation enthalpies by 0.06 eV per atom and volumes by 1.6% on average. Its competing phases and elements may have used any of our builds. Put on one zero, their energies agreed within 0.13 meV per atom in nine of ten, but about one magnetic run in fifty ended in another state."}, "notes": ["A learned potential took the relaxation's first steps, and DFT finished it. No distortion of lower symmetry was looked for, except any that an order of spins or orbitals brings, so the crystal may be unstable against one.", "The hull is built from a list of measured and predicted phases of these elements, in the same method. Most of those were relaxed by a learned potential and then loosely by DFT, which in a few left the potential's cell as it was.", "In our tests the cohesive energies of 22 transition metals missed by 0.4 eV per atom on average, and a compound carries its elements' errors in proportion.", "The formation energy leaves out zero-point energy, which matters with so much hydrogen.", "A label such as H1 counts that element's sites, in the structure's order.", "The formation energy is relative to bcc Na, hcp Mg, fcc Cu and H₂ molecules.", "Our list of phases has no other structure of this formula, so none was compared.", "The gap in r²SCAN is typically 20 to 30% too narrow, by our tests."], "structure": {"cell": {"a": 4.839, "b": 4.989, "c": 6.537, "beta": 107.16}, "sites": [["Na", "2e", 0.2179, 0.25, 0.4326], ["Mg", "2e", 0.2727, 0.25, 0.9672], ["Cu", "2e", 0.7151, 0.25, 0.8193], ["H", "2e", 0.9048, 0.25, 0.0642], ["H", "2e", 0.9335, 0.25, 0.6757], ["H", "4f", 0.4939, 0.0029, 0.2197]], "relaxed_in": "r²SCAN", "before_relaxation": {"source": "a calculated one from the Alexandria database", "space_group": "P2_1/m", "cell": {"a": 4.866, "b": 5.009, "c": 6.573, "beta": 107.24}, "sites": [["Na", "2e", 0.2153, 0.25, 0.4321], ["Mg", "2e", 0.273, 0.25, 0.9673], ["Cu", "2e", 0.7149, 0.25, 0.8185], ["H", "2e", 0.9061, 0.25, 0.0658], ["H", "2e", 0.9348, 0.25, 0.6747], ["H", "4f", 0.4971, 0.0047, 0.22]]}}, "values": {"formation_energy_eV_per_atom": -0.201, "energy_above_hull_meV_per_atom": 12, "cohesive_energy_eV_per_atom": 2.49, "band_gap_eV": 3.0, "gap_is_direct": false, "least_direct_gap_eV": 3.29, "density_g_per_cm3": 2.53, "volume_Å3_per_atom": 10.77, "magnetic_order": "none", "dimensions_of_bonding": 3, "is_polar": false, "nearest_neighbours_Å": {"Cu–H": 1.59, "Mg–H": 2.06, "Na–H": 2.39}, "neighbours": {"Na": "8 H at 2.39 to 2.64 Å", "Mg": "6 H at 2.06 to 2.27 Å [MgH₆ trigonal prism]", "Cu": "4 H (3 at 1.59 and 1 at 1.61 Å) [CuH₄ tetrahedron, angles 105 to 114°]", "H1": "1 Cu at 1.59 Å, 1 Mg at 2.06 Å and 1 Na at 2.44 Å", "H2": "1 Cu at 1.61 Å, 1 Mg at 2.12 Å and 3 Na (1 at 2.39 and 2 at 2.64 Å)", "H3": "1 Cu at 1.59 Å, 2 Mg at 2.09 and 2.27 Å and 2 Na at 2.52 and 2.61 Å"}, "shortest_distances_of_other_pairs_Å": {"Mg–Cu": 2.58, "Na–Cu": 2.93, "Na–Mg": 3.13, "Mg–Mg": 3.27, "Na–Na": 3.54, "Cu–Cu": 3.94}, "lowest_mixture_of_other_formulas": [{"formula": "NaMgH3", "space_group": "Pnma", "share_of_atoms": 0.714, "formation_energy_eV_per_atom": -0.299, "structure_is_from": "the Materials Project"}, {"formula": "Cu", "share_of_atoms": 0.143}, {"formula": "H2", "share_of_atoms": 0.143}], "energy_above_that_mixture_meV_per_atom": 12}, "notes_on_the_results": {"notes": ["Through its 8 H, Na shares faces with 2 Mg, edges with 4 Na and 3 Cu, and corners with 2 Na, 6 Mg and 2 Cu. Through its 6 H, Mg shares faces with 2 Na, edges with 2 Mg and 2 Cu, and corners with 6 Na and 2 Cu. Through its 4 H, Cu shares edges with 3 Na and 2 Mg, and corners with 2 Na and 2 Mg.", "No moments survive from a start with parallel spins.", "The band gap is indirect, from a point near k = (0.18, 0.32, 0.29) to a point near k = (0.31, 0.37, −0.17). The least direct gap lies at a point near k = (0.3, 0.28, −0.13). Here k is in the reciprocal axes of the conventional cell."]}, "run_times": {"relaxation_and_ground_state": ["The learned potential PET-MAD, first guess at the structure, which DFT may not use (14 atoms): 19 s on 4 vCPUs (AMD EPYC).", "r²SCAN single point, 2 runs (14 atoms): 17 s (240 k-points) and 19 s (60 k-points, spin-polarised) on 4 vCPUs (Intel Xeon).", "r²SCAN relaxation (14 atoms, 60 k-points, 6 steps): 20 s on 4 vCPUs (Intel Xeon).", "r²SCAN single point with band energies (14 atoms, 60 k-points, bands at 146 k-points): 7 s on 16 vCPUs (Intel Xeon).", "r²SCAN single point with band energies, 2 runs (14 atoms, 60 k-points): 10 s (bands at 30 k-points) and 13 s (bands at 54 k-points) on 4 vCPUs (Intel Xeon).", "Together these used 8.4 vCPU-minutes."]}}